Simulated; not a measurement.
{"property": "hyperfine couplings of a paramagnetic defect, as ESR and ENDOR would see them", "host": "α-quartz SiO₂", "formula": "SiO2", "defect": "Hf on a site of Si next to an interstitial Na", "symbol": "Hf_Si–Na_i", "charge": 0, "spin_S": "1/2", "method": "Every coupling is calculated by DFT, and not measured, in the plane-wave PAW program VASP 6.6.1 (a patched build), with the tensors as in Szász, Hornos, Marsman and Gali (Phys. Rev. B 88, 075202). Each is under its method's name: the screened hybrid HSE06; DD-PBE0, an unscreened hybrid with a share of 1/ε∞ = 0.417 of exact exchange (with ε∞ from r²SCAN in our DFT code); the meta-GGA r²SCAN; or the GGA PBEsol. With less exact exchange a trapped carrier tends to spread further. The cell has 144 sites, on r²SCAN's lattice from our DFT code, with the Γ point alone, a cutoff of 400 eV and the PAW files Hf_sv, Na_pv, O and Si_GW. The starting structure and the spin came from an earlier search over sites, shapes and spins, in r²SCAN and HSE06 in our DFT code. HSE06 relaxed it at that spin, aiming at forces under 0.05 eV/Å. Each method was then made self-consistent at that one structure and spin, from HSE06's orbitals. The contact term includes VASP's perturbative term for the core's polarisation at O, which VASP finds with a GGA's potential in every method. It leaves out the frozen core's polarisation at Hf, Na and Si. No quadrupole coupling is given for Hf, as the field gradient there depends too much on the PAW file or on spin–orbit coupling. The calculation is scalar-relativistic, with no spin–orbit coupling, and so has no g shift and no orbital term. It has no vibrations either. Nuclear spins, moments and abundances are from EasySpin's table, after Stone (IAEA INDC(NDS)-0658 and 0650).", "lab_check": "Couplings of a host's own d metal, or of a guest like it, with spin in its d shell are hardly checked, and may be as poor as those of other transition metals. For transition-metal guests' own nuclei, the method missed its check against 28 measured couplings: HSE06's median error in a coupling's size was 39%, with 8 within 30%. DD-PBE0's was 39%, r²SCAN's 51% and PBEsol's 48%. Even the 16 d³ and d⁵ ions of V to Fe, which have little orbital moment, were all too small in size in HSE06, by 30 to 57%. The 5 d⁷ and d⁸ ions of Co, Ni and Cu, whose orbital term is left out, were all too large, by 15 to 216%. For nuclei other than transition-metal guests' own, the method passed its check against 73 measured couplings of 45 centres: HSE06's median error in a coupling's size was 7%, with 65 within 30%. DD-PBE0's was 7%, r²SCAN's 10% and PBEsol's 19%. HSE06's median error in 16 measured quadrupole couplings' sizes was 8%, and 58 of 71 centres had the point group of their source's model. Signs weren't checked, and many of the measured values were read from abstracts or from others' tables. Another 8 measured centres have no finished calculation.", "known_error": "In tests in HSE06 on a few centres, the largest coupling of the atom with the most spin changed by up to 7% in a cell twice as large (5 centres, in SiC, AlN, Si₃N₄ and HfO₂), by up to 3% with a higher cutoff and finer grids (9 centres), and by under 1% when relaxed further (10). In the first two of those tests, weaker couplings changed by up to 11% and 6%. All of those were at the Γ point. For five more centres in smaller cells of InGaZnO₄, In₂O₃ and ZnO, three of them at a mean-value point, the higher cutoff and finer grids changed none by over 4%. In narrower gaps the spin reaches further, and the errors are larger: for Se⁺ in Si, in PBEsol, 512 sites on a mesh changed the nearest Si's coupling by about 20%, and a weaker one by over a factor of two. Each PAW file was tested on a few small radicals or free ions, against all-electron X2C in PySCF in the same functional, with the coupling's operator by our own code. Each isotope below has VASP's error in a for the worst test with s-like spin, and for the worst with pure p or d spin, whose a comes from polarisation alone, where there was such a test. Those errors are percentages of the all-electron HSE06 value, and a positive one lies on the side away from zero. With p or d spin, much of r²SCAN's and PBEsol's difference from HSE06 in a is this error in the core's treatment, so b and the atoms' spins compare the functionals more fairly. The field gradients weren't tested in that way. Quadrupole couplings of B, Zn, Ga, Ge and In may be somewhat off. Searching 61 defects again, with three times the random moves, found a lower state at 7 of their 183 stable charges (4%).", "definitions": "Couplings are for H = S·A·I, with the state's whole spin S, and include the sign of the isotope's magnetic moment. The isotropic part a is the contact term. The axial part b is half of the dipolar principal value of largest size, so an axial tensor has a + 2b along its axis and a − b across it. At g = 2, 28.0 MHz splits a line by 1 mT. Vzz is the electric field gradient's principal value of largest size, and η is |Vxx − Vyy|/|Vzz|. In the methods other than HSE06, b and Vzz are from the principal values whose axes lie nearest to HSE06's. An atom's spin is the net spin, in electrons, of all the space that is nearer to it than to any other atom, so a vacancy's is shared among its neighbours. The parts by angular momentum are those within its PAW sphere, which misses much of a diffuse orbital and can take in some of a neighbour's. Places are in Å from the defect's middle. They and the axes are in the Cartesian frame of the primitive cell below. A small v is a vacancy.", "notes": ["In the search this charge was never the lowest, at any Fermi level in the gap, so it would be seen only out of equilibrium, as after light or irradiation.", "Spin lies in the d shell of Hf. Except in high-spin d⁵ and octahedral d³, the missing orbital term can change its couplings by up to a factor of three, or even their sign."], "structure_in_HSE06": {"in_words": "One Hf lies 0.48 Å from a 4-fold site of Si, with 4 O at 1.95 to 2.03 Å. One Na lies between the sites, with 6 O at 2.12 to 2.47 Å. Those two atoms are 3.20 Å apart.", "atoms_as_element_x_y_z_spin": ["Hf -1.51 -0.03 -0.53 0.58", "Na 1.51 0.03 0.53 0.01", "O -2.43 1.54 0.16 0.04", "O -2.63 -1.53 -1.07 0.05", "O -0.31 -1.06 0.72 0.05", "O 0.24 0.76 -1.18 0.07", "O 3.30 1.28 0.23 0.00"]}, "spin_on_all_atoms_by_element": {"HSE06": {"Hf": 0.58, "Na": 0.01, "O": 0.38, "Si": 0.03}, "DD-PBE0": {"Hf": 0.61, "Na": 0.01, "O": 0.36, "Si": 0.03}, "r²SCAN": {"Hf": 0.56, "Na": 0.01, "O": 0.4, "Si": 0.04}, "PBEsol": {"Hf": 0.47, "Na": 0.01, "O": 0.46, "Si": 0.06}}, "isotopes": {"¹⁷⁷Hf": {"I": "7/2", "γ/2π_MHz/T": 1.728, "Q_barn": 3.37, "natural_abundance_percent": 18.6, "tests_on_radicals": {"with pure d spin": "none", "with s-like spin": {"all_electron_a_in_HSE06_MHz": 511, "VASP's_error_percent": {"HSE06": 10, "r²SCAN": 10, "PBEsol": 12}}, "VASP's_error_in_b_in_HSE06_percent": -7}}, "²³Na": {"I": "3/2", "γ/2π_MHz/T": 11.269, "Q_barn": 0.104, "natural_abundance_percent": 100.0, "tests_on_radicals": {"with s-like spin": {"all_electron_a_in_HSE06_MHz": 877, "VASP's_error_percent": {"HSE06": -3, "r²SCAN": -13, "PBEsol": -3}}}}, "¹⁷O": {"I": "5/2", "γ/2π_MHz/T": -5.774, "Q_barn": -0.0256, "natural_abundance_percent": 0.038, "tests_on_radicals": {"with s-like spin": {"all_electron_a_in_HSE06_MHz": -275, "VASP's_error_percent": {"HSE06": 3, "r²SCAN": 15, "PBEsol": 6}}, "with pure p spin": {"all_electron_a_in_HSE06_MHz": -58.8, "VASP's_error_percent": {"HSE06": 5, "r²SCAN": 69, "PBEsol": 19}}, "VASP's_error_in_b_in_HSE06_percent": 2}}, "²⁹Si": {"I": "1/2", "γ/2π_MHz/T": -8.465, "natural_abundance_percent": 4.6832, "tests_on_radicals": {"with s-like spin": {"all_electron_a_in_HSE06_MHz": -416, "VASP's_error_percent": {"HSE06": 1, "r²SCAN": -5, "PBEsol": 2}}, "with pure p spin": {"all_electron_a_in_HSE06_MHz": -145, "VASP's_error_percent": {"HSE06": 3, "r²SCAN": -15, "PBEsol": 8}}, "VASP's_error_in_b_in_HSE06_percent": -1}}}, "about_the_shells": "No symmetry was imposed on the runs. The approximate point group has those of the crystal's operations that keep the nearby atoms within 0.07 Å (0.2 Å in a flexible network, if its bonds match), and the main spins and their couplings within 15%, in HSE06 or on a mesh if one was run. Spins and tensors are averaged over it, since the supercell and its k-point often have less symmetry than the defect. Where they split like nuclei by more than that, the group found is too low. A shell is the nuclei of one element that lie about as far from the defect's middle and whose principal values match within about 5% of the largest, by symmetry or by chance. Its values are their mean, and its place, neighbours and axis are those of one of them. Only the defect's own atoms, those with the most spin and the most strongly coupled are given, and none that lies nearly as close to the defect's image in the next cell. The values are for one frozen structure, whose spin can be gathered on fewer atoms than ESR finds. A real centre that hops or tunnels between like distortions shows their average, and one on another of the host's sites may differ.", "approximate_point_group": "C1", "shells": [{"nucleus": "¹⁷⁷Hf", "count": 1, "role": "the defect's own and the one with the most spin in HSE06", "place_Å": "-1.51 -0.03 -0.53", "neighbours": "4 O at 1.95 to 2.03 Å", "spin_on_each_atom": {"HSE06": 0.579, "DD-PBE0": 0.613, "r²SCAN": 0.556, "PBEsol": 0.47}, "spin_in_its_sphere_in_HSE06": {"s": 0.02, "p": 0.003, "d": 0.373}, "isotropic_a_MHz": {"HSE06": 654, "DD-PBE0": 640, "r²SCAN": 664, "PBEsol": 635}, "axial_b_MHz": {"HSE06": 4.38, "DD-PBE0": 5.2, "r²SCAN": 4.47, "PBEsol": 5.11}, "principal_values_in_HSE06_MHz": [663, 653, 647], "axis_of_b_in_HSE06": "0.75 -0.14 0.64"}, {"nucleus": "²³Na", "count": 1, "role": "the defect's own", "place_Å": "1.51 0.03 0.53", "from_the_nearest_atom_with_the_most_spin_Å": 3.2, "neighbours": "6 O at 2.12 to 2.47 Å", "spin_on_each_atom": {"HSE06": 0.006, "DD-PBE0": 0.005, "r²SCAN": 0.007, "PBEsol": 0.01}, "spin_in_its_sphere_in_HSE06": {"s": 0.002}, "isotropic_a_MHz": {"HSE06": 16.6, "DD-PBE0": 12.6, "r²SCAN": 18.0, "PBEsol": 27.5}, "axial_b_MHz": {"HSE06": 0.54, "DD-PBE0": 0.56, "r²SCAN": 0.49, "PBEsol": 0.45}, "principal_values_in_HSE06_MHz": [17.7, 16.2, 16.0], "axis_of_b_in_HSE06": "0.87 -0.03 0.49", "quadrupole_coupling_eQVzz/h_MHz": {"HSE06": -5.47, "DD-PBE0": -5.42, "r²SCAN": -5.26, "PBEsol": -5.08}, "η_in_HSE06": 0.72}, {"nucleus": "¹⁷O", "count": 1, "place_Å": "-0.31 -1.06 0.72", "from_the_nearest_atom_with_the_most_spin_Å": 2.01, "neighbours": "1 Si at 1.58 Å, 1 Hf at 2.01 Å and 1 Na at 2.12 Å", "spin_on_each_atom": {"HSE06": 0.047, "DD-PBE0": 0.046, "r²SCAN": 0.047, "PBEsol": 0.046}, "spin_in_its_sphere_in_HSE06": {"s": 0.004, "p": 0.008}, "isotropic_a_MHz": {"HSE06": -37.5, "DD-PBE0": -32.5, "r²SCAN": -44.5, "PBEsol": -47.7}, "core's_part_of_a_in_HSE06_MHz": 0.81, "axial_b_MHz": {"HSE06": -2.45, "DD-PBE0": -2.57, "r²SCAN": -2.67, "PBEsol": -2.07}, "principal_values_in_HSE06_MHz": [-42.4, -35.7, -34.5], "axis_of_b_in_HSE06": "0.77 -0.49 -0.42", "quadrupole_coupling_eQVzz/h_MHz": {"HSE06": -3.48, "DD-PBE0": -3.53, "r²SCAN": -3.25, "PBEsol": -3.3}, "η_in_HSE06": 0.12}, {"nucleus": "¹⁷O", "count": 1, "place_Å": "-3.05 1.86 -2.82", "from_the_nearest_atom_with_the_most_spin_Å": 3.35, "neighbours": "2 Si at 1.61 Å", "spin_on_each_atom": {"HSE06": 0.046, "DD-PBE0": 0.045, "r²SCAN": 0.045, "PBEsol": 0.045}, "spin_in_its_sphere_in_HSE06": {"s": 0.003, "p": 0.005}, "isotropic_a_MHz": {"HSE06": -30.5, "DD-PBE0": -26.4, "r²SCAN": -34.7, "PBEsol": -39.2}, "core's_part_of_a_in_HSE06_MHz": 0.39, "axial_b_MHz": {"HSE06": -1.42, "DD-PBE0": -1.5, "r²SCAN": -1.55, "PBEsol": -1.02}, "principal_values_in_HSE06_MHz": [-33.4, -29.1, -29.1], "axis_of_b_in_HSE06": "-0.57 0.67 -0.48", "quadrupole_coupling_eQVzz/h_MHz": {"HSE06": -5.55, "DD-PBE0": -5.65, "r²SCAN": -5.3, "PBEsol": -5.22}, "η_in_HSE06": 0.18}, {"nucleus": "¹⁷O", "count": 1, "place_Å": "0.24 0.76 -1.18", "from_the_nearest_atom_with_the_most_spin_Å": 2.03, "neighbours": "1 Si at 1.59 Å, 1 Hf at 2.03 Å and 1 Na at 2.25 Å", "spin_on_each_atom": {"HSE06": 0.067, "DD-PBE0": 0.068, "r²SCAN": 0.065, "PBEsol": 0.061}, "spin_in_its_sphere_in_HSE06": {"s": 0.002, "p": 0.011}, "isotropic_a_MHz": {"HSE06": -18.8, "DD-PBE0": -15.4, "r²SCAN": -24.6, "PBEsol": -26.2}, "core's_part_of_a_in_HSE06_MHz": 1.85, "axial_b_MHz": {"HSE06": -3.64, "DD-PBE0": -3.82, "r²SCAN": -3.8, "PBEsol": -2.91}, "principal_values_in_HSE06_MHz": [-26.0, -15.8, -14.4], "axis_of_b_in_HSE06": "0.59 0.16 0.79", "quadrupole_coupling_eQVzz/h_MHz": {"HSE06": -2.87, "DD-PBE0": -2.95, "r²SCAN": -2.63, "PBEsol": -2.61}, "η_in_HSE06": 0.47}, {"nucleus": "¹⁷O", "count": 1, "place_Å": "-0.66 -2.51 -2.69", "from_the_nearest_atom_with_the_most_spin_Å": 3.39, "neighbours": "2 Si at 1.62 to 1.63 Å", "spin_on_each_atom": {"HSE06": 0.029, "DD-PBE0": 0.028, "r²SCAN": 0.029, "PBEsol": 0.03}, "spin_in_its_sphere_in_HSE06": {"s": 0.002, "p": 0.007}, "isotropic_a_MHz": {"HSE06": -17.2, "DD-PBE0": -14.0, "r²SCAN": -19.8, "PBEsol": -25.5}, "core's_part_of_a_in_HSE06_MHz": 0.91, "axial_b_MHz": {"HSE06": -1.71, "DD-PBE0": -1.71, "r²SCAN": -1.85, "PBEsol": -1.47}, "principal_values_in_HSE06_MHz": [-20.7, -15.6, -15.5], "axis_of_b_in_HSE06": "-0.23 0.94 0.26", "quadrupole_coupling_eQVzz/h_MHz": {"HSE06": -5.5, "DD-PBE0": -5.59, "r²SCAN": -5.26, "PBEsol": -5.2}, "η_in_HSE06": 0.12}, {"nucleus": "¹⁷O", "count": 1, "place_Å": "-2.63 -1.53 -1.07", "from_the_nearest_atom_with_the_most_spin_Å": 1.95, "neighbours": "1 Si at 1.60 Å and 1 Hf at 1.95 Å", "spin_on_each_atom": {"HSE06": 0.05, "DD-PBE0": 0.05, "r²SCAN": 0.049, "PBEsol": 0.046}, "spin_in_its_sphere_in_HSE06": {"s": 0.001, "p": 0.004}, "isotropic_a_MHz": {"HSE06": -8.95, "DD-PBE0": -5.89, "r²SCAN": -11.7, "PBEsol": -15.4}, "core's_part_of_a_in_HSE06_MHz": 0.77, "axial_b_MHz": {"HSE06": -2.14, "DD-PBE0": -2.2, "r²SCAN": -2.46, "PBEsol": -1.75}, "principal_values_in_HSE06_MHz": [-13.2, -7.56, -6.08], "axis_of_b_in_HSE06": "-0.43 -0.27 0.86", "quadrupole_coupling_eQVzz/h_MHz": {"HSE06": -2.64, "DD-PBE0": -2.75, "r²SCAN": -2.49, "PBEsol": -2.34}, "η_in_HSE06": 0.19}, {"nucleus": "²⁹Si", "count": 1, "place_Å": "0.26 -2.33 1.46", "from_the_nearest_atom_with_the_most_spin_Å": 3.52, "neighbours": "4 O at 1.58 to 1.64 Å", "spin_on_each_atom": {"HSE06": 0.005, "DD-PBE0": 0.004, "r²SCAN": 0.005, "PBEsol": 0.006}, "spin_in_its_sphere_in_HSE06": {"s": 0.001, "p": 0.001, "d": 0.001}, "isotropic_a_MHz": {"HSE06": -7.67, "DD-PBE0": -5.18, "r²SCAN": -9.84, "PBEsol": -13.8}, "axial_b_MHz": {"HSE06": -0.75, "DD-PBE0": -0.71, "r²SCAN": -0.79, "PBEsol": -0.69}, "principal_values_in_HSE06_MHz": [-9.17, -7.11, -6.72], "axis_of_b_in_HSE06": "-0.25 -0.46 0.85"}], "agreement_between_methods": {"about": "Each is against HSE06. The overlap is 1 − Σ|s − s′|/Σ(|s| + |s′|) over all atoms, and is 1 where their spins are the same. The counts and the mean are over the shells above that have a principal value of 5 MHz or more in HSE06, and the mean is of the changes' sizes, in the principal value whose axis lies nearest to that of HSE06's largest.", "DD-PBE0": {"overlap_of_the_atoms'_spins": 0.96, "shells_with_the_same_sign_of_a": "8 of 8", "same_strongest_shell": true, "mean_change_in_the_largest_principal_value_percent": 16}, "r²SCAN": {"overlap_of_the_atoms'_spins": 0.97, "shells_with_the_same_sign_of_a": "8 of 8", "same_strongest_shell": true, "mean_change_in_the_largest_principal_value_percent": 16}, "PBEsol": {"overlap_of_the_atoms'_spins": 0.88, "shells_with_the_same_sign_of_a": "8 of 8", "same_strongest_shell": true, "mean_change_in_the_largest_principal_value_percent": 35}}, "host_crystal": {"space_group": "P3_221", "primitive_cell_Å": ["4.9192 0.0000 0.0000", "-2.4596 4.2602 0.0000", "0.0000 0.0000 5.4160"], "supercell_matrix": [[-2, 1, 0], [-2, -3, 0], [2, 1, 2]], "nearest_image_Å": 13}, "run_times": ["a rough start in PBEsol or PBEsol+U, an HSE06 relaxation, and the couplings in HSE06 and then in the three other methods, in VASP (145 atoms): 5,499 s on 16 vCPUs (AMD EPYC)."]}